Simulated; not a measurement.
{"formula": "Al2S3", "space_group": "Cc", "property": "phonon spectrum", "method": {"name": "harmonic phonons by finite displacements in r²SCAN", "program": "The DFT code for the forces and phonopy 4.13 for the interpolation, with our own scripts for the force constants and sums", "known_error": "In our tests of r²SCAN on insulators without moments, the highest optical frequency at Γ, without any longitudinal shift, was typically 1.3% from the measured one (91 crystals) and the entropy at 298 K 1.2% (62), with nine in ten within about 6 and 4%, but one soft polar mode was 30% too low."}, "notes": ["The force constants are from frozen waves at 6 distinct wavevectors, on a superlattice that is at least 12 Å across.", "The LO–TO splitting is from Born charges and ε∞ found by perturbation theory with r²SCAN.", "The optical frequencies at Γ are without the shift of the longitudinal modes.", "The sums over the modes are given whether or not the crystal survives to each temperature, and leave out anharmonicity and thermal expansion.", "An instability between the calculated wavevectors could be missed, as could a weak one to a uniform strain.", "The Debye temperature is that of a Debye spectrum with the same mean frequency, and can lie far from the usual one, which rests on the sound waves.", "The dispersion's lines are in the reciprocal axes of the conventional cell, and run from Γ up to the wave that doubles the primitive cell. A point with * is interpolated, which is least sure for the lowest branches, and can make a real mode imaginary. At ζ = 0 the longitudinal modes have their shift for that direction.", "Wavevectors q are in the reciprocal axes of the conventional cell. After ≡ comes the shortest equivalent one.", "The remaining notes are on the crystal's structure and ground state.", "The gap in r²SCAN is typically 20 to 30% too narrow, by our tests."], "caution": "The crystal's structure or ground state is in some doubt; see the notes after the results.", "values": {"has_imaginary_modes": false, "highest_frequency_cm-1": 555, "optical_frequencies_at_gamma_cm-1": [99, 103, 120, 139, 162, 168, 176, 185, 208, 213, 219, 246, 342, 348, 348, 387, 390, 395, 398, 403, 413, 418, 420, 494, 499, 500, 504], "highest_longitudinal_frequency_at_gamma_cm-1": 555, "frequencies_at_zone_boundary_cm-1": {"q = (1, 0, 0) ≡ (0, 1, 0)": [64, 81, 91, 102, 122, 126, 143, 148, 152, 169, 180, 183, 206, 207, 265, 315, 340, 356, 391, 393, 397, 398, 405, 421, 429, 447, 503, 506, 516, 530], "q = (1/2, 1/2, 0)": [67, 78, 103, 117, 130, 136, 142, 145, 164, 170, 179, 192, 206, 213, 263, 293, 332, 345, 391, 396, 398, 401, 409, 419, 423, 439, 499, 511, 516, 540], "q = (0, 0, 1/2)": [69, 69, 86, 86, 124, 124, 157, 157, 166, 166, 198, 198, 216, 216, 265, 265, 357, 357, 388, 388, 393, 393, 414, 414, 452, 452, 500, 500, 509, 509], "q = (1/2, 1/2, 1/2)": [90, 93, 102, 112, 128, 130, 137, 145, 154, 165, 168, 183, 190, 211, 277, 299, 335, 347, 388, 392, 394, 396, 414, 425, 433, 458, 505, 511, 518, 529], "q = (1, 0, 1/2) ≡ (0, 1, 1/2)": [91, 91, 116, 116, 134, 134, 147, 147, 167, 167, 179, 179, 200, 200, 293, 293, 315, 315, 390, 390, 398, 398, 430, 430, 441, 441, 504, 504, 521, 521]}, "dispersion_cm-1": {"(ζ, 0, 0)": {"ζ = 0": [0, 0, 0, 99, 103, 120, 139, 166, 168, 176, 185, 208, 213, 219, 246, 342, 348, 348, 389, 390, 398, 401, 413, 416, 420, 423, 494, 500, 503, 555], "ζ = 1/2*": [68, 77, 103, 115, 120, 131, 147, 149, 168, 169, 178, 188, 211, 214, 266, 290, 333, 344, 391, 396, 398, 400, 416, 417, 423, 436, 501, 513, 514, 538], "ζ = 1": [64, 81, 91, 102, 122, 126, 143, 148, 152, 169, 180, 183, 206, 207, 265, 315, 340, 356, 391, 393, 397, 398, 405, 421, 429, 447, 503, 506, 516, 530]}, "(0, ζ, 0)": {"ζ = 0": [0, 0, 0, 99, 103, 123, 139, 162, 168, 177, 185, 211, 213, 220, 246, 343, 348, 348, 387, 390, 395, 399, 403, 418, 420, 451, 498, 499, 504, 537], "ζ = 1/2*": [37, 61, 73, 99, 113, 120, 138, 149, 167, 174, 182, 201, 204, 213, 257, 327, 341, 357, 390, 393, 395, 398, 403, 422, 424, 448, 499, 503, 511, 533], "ζ = 1": [64, 81, 91, 102, 122, 126, 143, 148, 152, 169, 180, 183, 206, 207, 265, 315, 340, 356, 391, 393, 397, 398, 405, 421, 429, 447, 503, 506, 516, 530]}, "(0, 0, ζ)": {"ζ = 0": [0, 0, 0, 99, 105, 120, 145, 163, 168, 176, 185, 208, 213, 219, 247, 342, 348, 348, 387, 390, 398, 400, 413, 417, 420, 458, 494, 499, 500, 527], "ζ = 1/4*": [41, 47, 88, 92, 106, 119, 143, 163, 166, 177, 193, 198, 207, 223, 247, 311, 350, 354, 387, 389, 396, 399, 413, 414, 437, 457, 496, 500, 502, 522], "ζ = 1/2": [69, 69, 86, 86, 124, 124, 157, 157, 166, 166, 198, 198, 216, 216, 265, 265, 357, 357, 388, 388, 393, 393, 414, 414, 452, 452, 500, 500, 509, 509]}}, "density_of_states": {"bin_width_cm-1": 40, "percent_of_modes": [0, 3, 12, 12, 14, 5, 3, 4, 7, 12, 12, 3, 10, 3]}, "mean_frequency_cm-1": 287, "mean_frequency_by_element_cm-1": {"Al": 328, "S": 259}, "debye_temperature_of_the_mean_frequency_K": 550, "widest_gap_cm-1": 35, "branch_groups": [{"branches": 14, "range_cm-1": [0, 223], "kinetic_energy_percent": {"S": 68, "Al": 32}}, {"branches": 4, "range_cm-1": [244, 359], "kinetic_energy_percent": {"S": 83, "Al": 17}}, {"branches": 8, "range_cm-1": [387, 459], "kinetic_energy_percent": {"Al": 55, "S": 45}}, {"branches": 4, "range_cm-1": [494, 555], "kinetic_energy_percent": {"Al": 61, "S": 39}}], "zero_point_energy_meV_per_atom": 53.3, "vibrational_free_energy_meV_per_atom": {"50 K": 53, "100 K": 51, "200 K": 40, "298 K": 20, "600 K": -80, "1000 K": -270}, "vibrational_entropy_J_per_K_mol_atoms": {"50 K": 1.7, "100 K": 6.2, "200 K": 15.6, "298 K": 23.3, "600 K": 39.0, "1000 K": 51.4}, "isochoric_heat_capacity_J_per_K_mol_atoms": {"50 K": 3.9, "100 K": 9.7, "200 K": 17.4, "298 K": 20.8, "600 K": 23.8, "1000 K": 24.5}, "isochoric_specific_heat_at_298_K_J_per_g_K": 0.692, "mean_on_site_force_constant_N_per_m": {"Al": 208, "S": 163}, "rms_displacement_along_one_axis_at_298_K_Å": {"Al": 0.099, "S": 0.104}, "rms_displacement_along_one_axis_at_0_K_Å": {"Al": 0.053, "S": 0.054}, "rms_displacement_by_axis_at_298_K_Å": {"Al": {"a": 0.101, "b": 0.101, "c": 0.094}, "S": {"a": 0.104, "b": 0.105, "c": 0.104}}}, "measured": ["Measured on Al2S3 (P61): heat capacity 105.1 J/(mol K) (298.15 K, evaluated compilation).", "Measured on Al2S3 (P61): heat capacity 105.06 J/(mol K) (298 K).", "Measured on Al2S3 (α (hexagonal), P61): heat capacity 105.06 J/(mol K) (298.15 K, low-temperature calorimetry).", "Measured on Al2S3 (α (hexagonal), P61): standard entropy 116.85 J/(mol K) (298.15 K, low-temperature calorimetry).", "Measured on Al2S3 (P61): standard entropy 23.38 J/(K·mol of atoms) (single crystal, 298 K).", "Measured on Al2S3 (P61): standard entropy 116.9 J/(mol K) (298.15 K, evaluated compilation)."], "structure": {"cell": {"a": 6.414, "b": 11.27, "c": 6.36, "beta": 108.66}, "sites": [["Al", "4a", 0, 0.0843, 0], ["Al", "4a", 0.0318, 0.2529, 0.5029], ["S", "4a", 0.1423, 0.4095, 0.3679], ["S", "4a", 0.1431, 0.0799, 0.3798], ["S", "4a", 0.1518, 0.2458, 0.8834]], "relaxed_in": "r²SCAN", "starting_structure": "a calculated one from the Alexandria database"}, "ground_state": {"method": "r²SCAN", "program": "dft", "energy_above_hull_meV_per_atom": 7, "magnetic_order": "none"}, "notes_on_the_results": {"notes": ["The zone's boundary is listed only where a wave doubles the cell. The softest mode there has 61% of its kinetic energy on S and 39% on Al.", "The remaining notes are on the crystal's structure and ground state.", "The crystal lies 7 meV per atom above another structure of this formula, one from the Materials Project in space group I4_1/amd."]}, "run_times": {"this_property": ["r²SCAN single point, 31 runs (10 atoms, 96 k-points): 11 to 24 s each on 4 vCPUs, summing to 8.7 min.", "r²SCAN single point, 107 runs (20 atoms, 48 k-points): 5 to 25 s each on 16 vCPUs, summing to 19 min.", "r²SCAN DFPT permittivity and Born charges with their ground state (10 atoms, 36 k-points, further k-points of its own for the field's response): 14 s on 16 vCPUs (Intel Xeon).", "phonopy, phonon spectrum and thermal properties from given force constants (10 atoms): 3 s on 4 vCPUs (Intel Xeon).", "phonopy, phonon density of states from given force constants (10 atoms): 3 s on 4 vCPUs (Intel Xeon).", "phonopy, phonon dispersion from given force constants (10 atoms): 1 s on 4 vCPUs (Intel Xeon).", "Together these used 5.7 vCPU-hours."]}}